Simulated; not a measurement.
{"formula": "K3Tl3SnO8", "space_group": "R-3m", "property": "lattice thermal conductivity", "of": {"temperature_K": 600}, "method": {"name": "the phonons' Boltzmann equation with three-phonon, four-phonon and isotope scattering, and wave-like tunnelling between branches, on forces from r²SCAN", "program": "The DFT code, phono3py 4.13 and FourPhonon 1.3, with our own scripts for the force constants", "known_error": "In our tests near 300 K, some in PBEsol, crystals that were too anharmonic for this method or had imaginary modes came out at 0.3 to 4 times the measured value."}, "notes": ["The crystal is taken as perfectly ordered, and any mixing of its elements on one kind of site, as in a solid solution, would usually lower the conductivity, and greatly if their masses differ widely.", "Wavevectors q are in the reciprocal axes of the conventional cell.", "The vibrations are calculated without spin–orbit coupling, which can shift them with such heavy atoms.", "The remaining notes are on the crystal's structure and ground state.", "The gap of an oxide of Zn, Cd, In or tetravalent Sn in r²SCAN is often half the real one."], "caution": "Some of these results are doubtful; see the notes after them.", "structure": {"cell": {"a": 6.73, "c": 18.758}, "sites": [["K", "9d", 0.5, 0, 0.5], ["Tl", "9e", 0.5, 0, 0], ["Sn", "3a", 0, 0, 0], ["O", "6c", 0, 0, 0.2702], ["O", "18h", 0.1523, 0.8477, 0.0604]], "relaxed_in": "r²SCAN", "starting_structure": "a calculated one from the Alexandria database"}, "values": {"conductivity_W_per_m_K": null}, "ground_state": {"method": "r²SCAN", "program": "dft", "energy_above_hull_meV_per_atom": 1, "magnetic_order": "none"}, "notes_on_the_results": {"notes": ["The conductivity isn't settled, since at 600 K the calculated widths of its phonons are on average 8.3% of their frequencies, and we trust this perturbation theory only up to 8%. The fitted force constants give no imaginary phonon.", "The solution itself came to 1.74 W/(m K), as a mean over directions. That and the figures below may be far off, and count as no values. In our tests, crystals that were too anharmonic mostly came out at 0.4 to 0.9 times their measured conductivities, but CuI at 4 times. The force constants were fitted to the forces in 84 randomly displaced supercells, with Born charges found by perturbation theory with r²SCAN.", "By direction, the solution came to 2.07 W/(m K) in the plane of a and b, and 1.07 along c.", "The heat capacity is 2.43 MJ/(m³ K). In displacements as large as classical thermal motion's, the cubic forces are 27% of the harmonic ones. The strongest bonds set that figure, which says little of a loosely held atom. Over all the modes, most of which carry little heat, the phonons' widths are on average 8.3% of their frequencies. Four-phonon collisions make 11% of the scattering of those that carry the heat.", "Half of the heat is carried by phonons below 45 cm⁻¹, and nine tenths below 139, in a spectrum that reaches 529. Half is carried by free paths of over 10 nm, in modes that hold 0.88% of the heat capacity. Half is carried by phonons that are faster than 2.3 km/s, and half by those that live longer than 4.0 ps. These medians follow whichever modes still carry the heat, so more scattering can raise them.", "By frequency, in steps of 50 cm⁻¹ from zero, the shares of the heat are 54, 26, 10, 3, 0 and 2%, with 4% above 300. By branch, counted from the lowest at each wavevector, the first 6 carry 16, 25, 21, 4, 4 and 8%, and the other 39 together 23%.", "These are the 8 modes with the largest shares of the heat on this mesh of 441 wavevectors, each with its number of equivalent wavevectors, its frequency, speed and lifetime, and their joint share: branch 3 at q = (1/7, 0, 0), ×6, 39 cm⁻¹, 4.7 km/s, 10 ps, 8.1%; branch 3 at q = (1/7, 0, 1/3), ×6, 43 cm⁻¹, 4.3 km/s, 9.4 ps, 4.9%; branch 2 at q = (0, 1/7, 1/3), ×6, 25 cm⁻¹, 2.5 km/s, 16 ps, 2.9%; branch 2 at q = (1/7, 0, 0), ×6, 19 cm⁻¹, 2.3 km/s, 16 ps, 2.8%; branch 1 at q = (0, 1/7, 1/3), ×6, 23 cm⁻¹, 2.2 km/s, 21 ps, 2.8%; branch 3 at q = (0, 0, 1/3), ×2, 24 cm⁻¹, 4.0 km/s, 20 ps, 2.7%; branch 3 at q = (0, 1/7, 1/3), ×6, 42 cm⁻¹, 4.3 km/s, 4.8 ps, 2.5%; branch 1 at q = (1/7, 0, 0), ×6, 16 cm⁻¹, 2.0 km/s, 16 ps, 2.4%. The modes nearest Γ also stand for the longer waves that the mesh misses, so their shares, and those of the lowest frequencies, depend on the mesh.", "It would be 9% higher without four-phonon scattering, the same with one isotope of each element, and the same by relaxation times. Tunnelling between modes gives 26% of it, or 0.45 W/(m K), which is left out of the shares of the heat above. Our own correction for the longest sound waves, which phono3py's mesh samples poorly, gives 11% of the conductivity. In grains of 100 nm, whose walls scatter every phonon, it is 1.52 W/(m K), or 87% as much. That includes 0.45 W/(m K) of tunnelling, which was calculated again with the walls' scattering added to the modes' widths. Of the heat in those grains, tunnelling aside, half is carried below 53 cm⁻¹ and nine tenths below 170, and the lowest three branches carry 55%. With tunnelling, the conductivity within such a grain is 1.84 W/(m K) along a, 1.84 along b and 0.88 along c. Tunnelling isn't calculated again for the mean values without four-phonon scattering and with one isotope of each element, but is held at 0.45 W/(m K).", "By the fitted force constants, the lowest optical mode at Γ is 60 cm⁻¹, moving the atoms mostly along c, with 87% of its kinetic energy on Tl and 11% on K; and the lowest mode of the waves that double the cell, at q = (0, 0, 3/2), is 36 cm⁻¹, moving the atoms mostly perpendicular to c, with 78% of its kinetic energy on Tl, 12% on Sn and 11% on O. Under 40 cm⁻¹ the fit can be off by tens of cm⁻¹, and can hide a weak instability. A mode can be low because its atoms are heavy, so these shares needn't show which atom is held most loosely.", "At 600 K its phonons are strongly damped. Heat then also shifts their frequencies, which is left out, and can change the value by a third or more.", "A separate calculation of its harmonic spectrum, by frozen waves, found no imaginary mode at its own wavevectors."]}, "run_times": {"this_property": ["Drawing of randomly displaced supercells: 1 s on 4 vCPUs (Intel Xeon).", "r²SCAN single point, 88 runs: from 5 s (45 atoms, 9 k-points) to 43 s (75 atoms, 12 k-points) on 16 vCPUs, summing to 30 min.", "r²SCAN DFPT permittivity and Born charges with their ground state (15 atoms, 4×4×4 k-mesh, further k-points of its own for the field's response): 54 s on 16 vCPUs (Intel Xeon).", "phono3py and FourPhonon, phonon Boltzmann transport with three-phonon scattering and randomly sampled four-phonon processes, after a fit of force constants to given forces (15 atoms, 441 three-phonon q-points): 3.8 min on 16 vCPUs (Intel Xeon).", "Together these used 9.3 vCPU-hours."]}}